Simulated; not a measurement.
{"formula": "VO2", "space_group": "Pca2_1", "property": "magnetic ordering temperature, exchange couplings and magnons", "method": {"name": "r²SCAN+U (U = 1 eV on V) fit to collinear orders' energies, with a classical Monte Carlo", "program": "The DFT code and UppASD 6.0.2", "known_error": "On oxides and fluorides with a U it was mostly too low, and came within a quarter of the measured ordering temperature for 7 of 9 in our first test but only 1 of 11 in a second, where it gave 0.1 to 2 times the measured one, and it was far too high for a ferromagnetic iodide."}, "notes": ["The couplings are from the energies of collinear orders, with the relaxed crystal held. 25 runs were made, in cells of up to 24 atoms. The k-meshes have 72 to 160 points.", "The Curie–Weiss temperature is much rougher than an ordering temperature, and can have the wrong sign where couplings compete.", "A coupling's neighbours are the number of such pairs that an atom of its first site has, on average.", "With the same couplings, quantum spins S would have mean-field and Curie–Weiss temperatures (S + 1)/S times as large as these classical ones.", "With a U the couplings and magnons may still be too strong. Classical spins order too low, which can hide that in the temperature.", "The remaining notes are on the crystal's structure and ground state.", "r²SCAN+U can choose the wrong magnetic order, or give one to a crystal that really has none.", "A U can give moments to a compound with one d electron that really has none, as it does the metal SrVO₃, and VO₂, whose ions really pair.", "With a U, an order of the d orbitals can distort a crystal far more than it really does."], "structure": {"cell": {"a": 5.36, "b": 4.473, "c": 4.896}, "sites": [["V", "4a", 0.0823, 0.249, 0], ["O", "4a", 0.1143, 0.479, 0.3475], ["O", "4a", 0.1305, 0.0269, 0.6713]], "relaxed_in": "r²SCAN+U (U = 1 eV on V)", "starting_structure": "a calculated one from the Open Quantum Materials Database"}, "values": {"curie_temperature_K": 247, "mean_field_temperature_K": 323, "curie_weiss_temperature_K": 323, "model_keeps_the_order": true, "magnon_bandwidth_meV": 277, "spin_wave_stiffness_meV_Å2": 331, "exchange_stiffness_pJ_per_m": 4.5, "mean_spins_with_what_they_induce_μB": {"V": 1.0}, "chief_couplings": [{"pair": "V–V", "distance_Å": 3.04, "neighbours": 2, "J_meV": 1.4}, {"pair": "V–V", "distance_Å": 3.43, "neighbours": 4, "J_meV": 13.6}, {"pair": "V–V", "distance_Å": 3.49, "neighbours": 2, "J_meV": 4.3}, {"pair": "V–V", "distance_Å": 3.49, "neighbours": 2, "J_meV": 3.0}, {"pair": "V–V", "distance_Å": 4.32, "neighbours": 2, "J_meV": 0.44}, {"pair": "V–V", "distance_Å": 4.47, "neighbours": 2, "J_meV": 2.2}, {"pair": "V–V", "distance_Å": 4.9, "neighbours": 2, "J_meV": 1.1}, {"pair": "V–V", "distance_Å": 5.36, "neighbours": 2, "J_meV": 0.2}, {"pair": "V–V", "distance_Å": 5.41, "neighbours": 2, "J_meV": 0.22}, {"pair": "V–V", "distance_Å": 6.02, "neighbours": 2, "J_meV": 0.1}, {"pair": "V–V", "distance_Å": 6.22, "neighbours": 2, "J_meV": 1.0}, {"pair": "V–V", "distance_Å": 6.63, "neighbours": 2, "J_meV": 0.6}]}, "measured": ["Measured on V2O4 (rutile, P42/mnm): Curie-Weiss temperature -720 K (magnetic susceptibility)."], "ground_state": {"method": "r²SCAN+U", "program": "dft", "energy_above_hull_meV_per_atom": 0, "magnetic_order": "ferromagnetic"}, "notes_on_the_results": {"notes": ["They are fitted to E = −Σ J e·e over pairs of unit vectors, so a positive J favours parallel spins. There are 16 couplings, out to 6.6 Å, which take in those of longer bonds. Of the couplings, 3 are too small to tell from none, and taken as none. The fit has no separate term for 4 bonds within that reach. The fit misses the energies by 0.09 meV per spin, where those energies span 69 meV per spin.", "All of one atom's couplings add up to: V +83.4 meV.", "In the model this order is stable against every small turn, so no spiral, canting or other order lies lower.", "The magnons are from linear spin-wave theory without anisotropy. Their stiffness is the geometric mean of three principal values that run from 160 to 500 meV Å².", "The remaining notes are on the crystal's structure and ground state.", "The crystal's relaxation began in space group Pbcn with 12 atoms in the primitive cell, and didn't keep that symmetry."]}, "run_times": {"this_property": ["r²SCAN+U single point, 11 runs (spin-polarised): from 20 s (12 atoms, 160 k-points) to 48 s (24 atoms, 80 k-points) on 4 vCPUs (AMD EPYC), summing to 6.5 min.", "r²SCAN+U single point, 14 runs (24 atoms, spin-polarised): from 14 s (80 k-points) to 19 s (90 k-points) on 16 vCPUs (AMD EPYC), summing to 3.7 min.", "UppASD, classical Heisenberg Monte Carlo temperature scan with the model's ground state and spin waves (4 spins and 52 couplings per cell, supercells of some thousands of spins): 18 s on 16 vCPUs (Intel Xeon).", "Together these used 90 vCPU-minutes."]}}